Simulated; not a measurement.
{"formula": "VS", "space_group": "Cmcm", "property": "magnetic ground state among collinear orders", "method": {"name": "r²SCAN", "program": "dft", "known_error": "On insulators without a U in our tests, it told rightly whether a magnet has a net moment or is an antiferromagnet in 124 of 135, missed measured ordered moments by 0.4 μB on average, and gave an order to 9 of 22 that really have none."}, "notes": ["The moments are spins alone, and a site's is that within a sphere whose radius is about 0.4 of its atom's shortest bond.", "The crystal's structure is within 0.1 Å of space group P6_3/mmc."], "caution": "Some of these results are doubtful; see the notes after them.", "values": {"magnetic_order": "antiferromagnetic", "kind_of_order_is_decided_in_this_method": true, "net_moment_μB_per_formula_unit": 0.0, "site_moments_μB": {"V": [2.22, -2.22]}, "list_of_orders": [{"order": "spins opposed in all of the V–V pairs at 2.92 Å, all at 3.48 Å, none at 4.54 Å and all at 4.66 Å", "energy_meV_per_magnetic_atom": -374}, {"order": "the ground state's order (spins opposed in all of the V–V pairs at 2.92 Å, half at 3.48 Å, half at 4.54 Å and none at 4.66 Å)", "energy_meV_per_magnetic_atom": -326}, {"order": "spins opposed in half of the V–V pairs at 2.92 Å, half at 3.48 Å, half at 4.54 Å and half at 4.66 Å", "energy_meV_per_magnetic_atom": -234}, {"order": "spins opposed in all of the V–V pairs at 2.92 Å, none at 3.48 Å, all at 4.54 Å and all at 4.66 Å", "energy_meV_per_magnetic_atom": -185}, {"order": "parallel spins", "energy_meV_per_magnetic_atom": 0}]}, "structure": {"cell": {"a": 3.483, "b": 6.154, "c": 5.848}, "sites": [["V", "4a", 0, 0, 0], ["S", "4c", 0, 0.3296, 0.25]], "relaxed_in": "r²SCAN", "starting_structure": "a measured one from the Crystallography Open Database"}, "ground_state": {"method": "r²SCAN", "program": "dft", "energy_above_hull_meV_per_atom": 0}, "notes_on_the_results": {"notes": ["By their coarse meshes of k-points, the list's energies can be several meV off.", "Its volume ends 11% larger than in the measured structure from which it began, which is beyond the usual error.", "The crystal's relaxation began in space group Pnma with 8 atoms in the primitive cell, and ended within 0.03 Å of the higher symmetry of space group Cmcm.", "Spins are opposed in all of the V–V pairs at 2.92 Å and in all at 3.48 Å. The spins form (102) layers 1.1 Å apart, two up and two down.", "This is the lowest state found from 26 collinear starts. The list's distances and energies, per V, are from rougher runs with fewer k-points, on one structure from earlier in the search, far from the final one. With the two compared states relaxed and with the full k-points, this state lies 354 meV per V below parallel spins. The order that is lowest in the list ends 9.5 meV per V above this one. The list leaves out further states, from −162 up. In the list, the state at 0 is a metal.", "In its magnetic order, a distortion shifts atoms by up to 0.09 Å, which is averaged out in the structure that is given.", "Without a U, the gap in r²SCAN of a compound with moments on an open d shell can be several times too narrow."]}}